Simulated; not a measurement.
{"formula": "Mo4Ni2C", "space_group": "Fd-3m", "property": "orbital make-up of the electronic states", "method": {"name": "r²SCAN, with Löwdin's projections of the states", "program": "our DFT code", "known_error": "In our tests on 61 crystals, our DFT code and VASP agreed within 0.05 eV on a centre and 1 point on a share nine times in ten, but another choice of orbitals often changes a share by 10 to 60% of itself, and typically moves a centre by 0.1 eV, or by 0.3 for an early metal's d and 0.7 for a metal's p."}, "notes": ["Our DFT code projects the states on free atoms' orbitals, made orthogonal by Löwdin's method, and our own script averages over energy, so counts and shares are approximate.", "A shell's centre is the mean energy of the middle 80% of its filled states, over all its element's atoms, and its marks are the means around their 10% and 90% points. Its count includes its share of the bonds, so a formally empty shell has one too.", "Energies are from the Fermi level, and states are counted down to −12 eV, or −17 for Mo 4d and C 2p. A shell may have gaps between its marks, so its centre is a mean and needn't be a level. Weight in a distant band can pull a mark far out, and the centre too.", "Densities of states are of both spins, and are converged to about 5%, except beside narrow peaks and in dips. Those at the Fermi level are averaged over about 0.1 eV, so beside a steep edge they take in its tail.", "The rest of the states lies in shells that aren't named, such as most elements' outer s, or in no orbital, as between the atoms. Most metals' empty p shells aren't projected on, so their neighbours' counts and shares take in part of that weight."], "values": {"filled_shells": {"Mo 4d": {"electrons_per_atom": 5.2, "centre_eV": -3.12, "lower_mark_eV": -5.8, "upper_mark_eV": -0.7}, "Ni 3d": {"electrons_per_atom": 8.7, "centre_eV": -2.56, "lower_mark_eV": -4.2, "upper_mark_eV": -0.9}, "C 2p": {"electrons_per_atom": 3.2, "centre_eV": -5.2, "lower_mark_eV": -6.8, "upper_mark_eV": -2.8}}, "states_at_the_fermi_level_per_eV_per_atom": 0.66, "mean_states_per_eV_per_atom_in_ranges_from_the_fermi_level": {"−1.5 to 0 eV": 0.94, "−0.3 to 0 eV": 0.68, "0 to 0.3 eV": 0.58, "0 to 1.5 eV": 0.79}, "shares_at_the_fermi_level_percent": {"Mo 4d": 69, "Ni 3d": 20, "C 2p": 3, "the rest": 8}, "states_at_the_fermi_level_per_eV_per_atom_of_its_element": {"Mo 4d": 0.8, "Ni 3d": 0.47, "C 2p": 0.13}}, "structure": {"origin_choice": 2, "cell": {"a": 11.235}, "sites": [["Mo", "16c", 0, 0, 0], ["Mo", "48f", 0.4353, 0.125, 0.125], ["Ni", "32e", 0.2073, 0.2073, 0.2073], ["C", "16d", 0.5, 0.5, 0.5]], "relaxed_in": "r²SCAN", "starting_structure": "a calculated one from the Materials Project"}, "ground_state": {"method": "r²SCAN", "program": "our DFT code", "energy_above_hull_meV_per_atom": 0, "magnetic_order": "none"}, "notes_on_the_results": {"notes": ["Within 1.5 eV of the Fermi level the density of states, per eV and atom and averaged over about 0.1 eV, is highest (1.58) at −1.15 eV. Within 1.5 eV of the Fermi level it is lowest (0.38) at −0.45 eV."]}, "run_times": {"this_property": ["Our DFT code, r²SCAN single point with density of states (28 atoms, 6×6×6 k-mesh, 10×10×10 k-mesh for the density of states): 38 s on 16 vCPUs (AMD EPYC)."]}}